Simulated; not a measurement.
{"formula": "KLuBeS3", "space_group": "Cmcm", "property": "relaxed structure and formation energy", "method": {"name": "r²SCAN", "program": "dft", "known_error": "On compounds other than oxides and halides in our tests, it missed measured formation enthalpies by 0.06 eV per atom and volumes by 1.6% on average. Its competing phases and elements may have used any of our builds. Put on one zero, their energies agreed within 0.13 meV per atom in nine of ten, but about one magnetic run in fifty ended in another state."}, "notes": ["A learned potential took the relaxation's first steps, and DFT finished it. No distortion of lower symmetry was looked for, except any that an order of spins or orbitals brings, so the crystal may be unstable against one.", "The hull is built from a list of measured and predicted phases of these elements, in the same method. Most of those were relaxed by a learned potential and then loosely by DFT, which in a few left the potential's cell as it was.", "A label such as S1 counts that element's sites, in the structure's order.", "Our list of phases has no other structure of this formula, so none was compared.", "The gap in r²SCAN is typically 20 to 30% too narrow, by our tests."], "values": {"formation_energy_eV_per_atom": -1.79, "energy_above_hull_meV_per_atom": 43, "cohesive_energy_eV_per_atom": 4.76, "band_gap_eV": 3.0, "gap_is_direct": false, "least_direct_gap_eV": 3.08, "density_g_per_cm3": 3.9, "volume_Å3_per_atom": 22.64, "magnetic_order": "none", "dimensions_of_bonding": 3, "is_polar": false, "nearest_neighbours_Å": {"Be–S": 2.08, "Lu–S": 2.65, "K–S": 3.24}, "neighbours": {"K": "8 S (6 at 3.24 and 2 at 3.76 Å) and 2 Be at 3.61 Å [1 more S at 4.39 Å]", "Lu": "6 S (4 at 2.65 and 2 at 2.66 Å) [LuS₆ octahedron, angles 84 to 96°]", "Be": "4 S (2 at 2.08 and 2 at 2.31 Å) [BeS₄ tetrahedron, uneven bonds, angles 108 to 115°]", "S1": "2 Be at 2.31 Å (111° apart), 2 Lu at 2.66 Å and 2 K at 3.24 Å", "S2": "1 Be at 2.08 Å, 2 Lu at 2.65 Å and 3 K (2 at 3.24 and 1 at 3.76 Å)"}, "shortest_distances_of_other_pairs_Å": {"Lu–Be": 3.23, "K–K": 3.8, "Lu–Lu": 3.8, "Be–Be": 3.8}, "lowest_mixture_of_other_formulas": [{"formula": "KLuS2", "space_group": "R-3m", "share_of_atoms": 0.667, "formation_energy_eV_per_atom": -2.138, "structure_is_from": "the Materials Project"}, {"formula": "BeS", "space_group": "F-43m", "share_of_atoms": 0.333, "formation_energy_eV_per_atom": -1.222, "structure_is_from": "the Materials Project"}], "energy_above_that_mixture_meV_per_atom": 43}, "structure": {"cell": {"a": 3.797, "b": 14.034, "c": 10.196}, "sites": [["K", "4c", 0, 0.2586, 0.25], ["Lu", "4a", 0, 0, 0], ["Be", "4c", 0, 0.5397, 0.25], ["S", "4c", 0, 0.9461, 0.25], ["S", "8f", 0, 0.3808, 0.5777]], "relaxed_in": "r²SCAN", "before_relaxation": {"source": "a calculated one from the Open Quantum Materials Database", "space_group": "Cmcm", "cell": {"a": 3.78, "b": 14.178, "c": 10.221}, "sites": [["K", "4c", 0, 0.2568, 0.25], ["Lu", "4a", 0, 0, 0], ["Be", "4c", 0, 0.5373, 0.25], ["S", "4c", 0, 0.9452, 0.25], ["S", "8f", 0, 0.3821, 0.5785]]}}, "notes_on_the_results": {"notes": ["Through its 6 S, Lu shares edges with 2 Lu and 4 Be, and corners with 2 Lu (Lu–S–Lu 147°). Through its 4 S, Be shares edges with 4 Lu, and corners with 2 Be (Be–S–Be 111°). That count leaves out K.", "The formation energy is relative to bcc K, hcp Lu (ferromagnetic in r²SCAN, unlike the real metal; the moments lower that metal by about 25 meV per Lu atom), hcp Be and orthorhombic S₈.", "No moments survive from a start with parallel spins.", "The band gap is indirect, from Γ to the zone-boundary point k = (0, 1, 0). The least direct gap lies at the zone-boundary point k = (0, 1, 0). Here k is in the reciprocal axes of the conventional cell."]}, "run_times": {"relaxation_and_ground_state": ["The learned potential PET-MAD, first guess at the structure, which DFT may not use (12 atoms): 19 s on 4 vCPUs (AMD EPYC).", "r²SCAN single point, 2 runs (12 atoms): 17 s (48 k-points, spin-polarised) and 18 s (144 k-points) on 4 vCPUs (Intel Xeon).", "r²SCAN relaxation (12 atoms, 48 k-points, 4 steps): 18 s on 4 vCPUs (Intel Xeon).", "r²SCAN single point with band energies (12 atoms, 48 k-points, bands at 66 k-points): 8 s on 16 vCPUs (Intel Xeon).", "r²SCAN single point with band energies, 2 runs (12 atoms, 48 k-points): 19 s (bands at 7 k-points) and 24 s (bands at 22 k-points) on 4 vCPUs (Intel Xeon).", "Together these used 9.8 vCPU-minutes."]}}